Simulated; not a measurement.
{"formula": "C10H14N8NiO2", "space_group": "C2/m", "property": "band gap", "method": {"name": "HSE06, without phonons or spin–orbit coupling", "program": "dft", "known_error": "In our tests on 44 magnetic insulators of 3d metals, HSE06 missed the measured gap, mostly an edge of absorption, by 0.7 eV on average, and was usually too wide."}, "notes": ["The least direct gap is taken within one spin.", "HSE06's band edges were sought on its k-mesh, at points where the ground state's bands lie at or near their edges, and where its own levels pointed to a narrower gap. So a place that symmetry doesn't fix is usually taken from those bands, and is only rough.", "Excitations within a partly filled d shell can absorb light far below this gap.", "Coordinates of k are in the reciprocal axes of the conventional cell.", "The remaining notes are on the crystal's structure and ground state.", "r²SCAN+rVV10 can choose the wrong magnetic order, or give one to a crystal that really has none."], "caution": "The crystal's structure or ground state is in some doubt; see the notes after the results.", "structure": {"cell": {"a": 12.975, "b": 7.304, "c": 7.962, "beta": 112.14}, "sites": [["Ni", "2a", 0, 0, 0], ["C", "4i", 0.18, 0, 0.3473], ["C", "4i", 0.1868, 0, 0.6568], ["C", "4i", 0.3601, 0, 0.5952], ["C", "8j", 0.1151, 0.3456, 0.9289], ["O", "4i", 0.0763, 0, 0.2797], ["N", "4i", 0.2392, 0, 0.5246], ["N", "4i", 0.3705, 0, 0.1388], ["N", "8j", 0.105, 0.1998, 0.9808], ["H", "4i", 0.0969, 0, 0.5883], ["H", "4i", 0.2295, 0, 0.2621], ["H", "4i", 0.3886, 0, 0.4829], ["H", "8j", 0.108, 0.3783, 0.3213], ["H", "8j", 0.2128, 0.1211, 0.743]], "relaxed_in": "r²SCAN+rVV10", "starting_structure": "a measured one from the Crystallography Open Database"}, "values": {"band_gap_eV": 4.87, "gap_type": "between opposite spins", "valence_top_at": "zone-boundary point k = (0.5, 0.5, 0)", "conduction_bottom_at": "zone-boundary point k = (1, 0, 0)", "least_direct_gap_eV": 5.25, "least_direct_gap_at": "near k = (0.67, 0, 0.33)"}, "ground_state": {"method": "r²SCAN+rVV10", "program": "dft", "energy_above_hull_meV_per_atom": 225, "band_gap_eV": 3.01, "magnetic_order": "ferromagnetic", "kind_of_order_is_decided_in_this_method": false}, "notes_on_the_results": {"notes": ["The valence top is in the majority spin, and the conduction bottom in the other.", "The remaining notes are on the crystal's structure and ground state.", "The magnetic order is undecided, since the lowest states are too close to rank with confidence. The spins lie 7.3 Å or more apart and hardly couple, so they would be paramagnetic at all but the lowest temperatures.", "The gap depends on the order: in r²SCAN+rVV10 and on the same k-points, another state, with opposed spins and no net moment, has a gap that is 0.26 eV wider."]}, "run_times": {"this_property": ["HSE06 single point with band energies (35 atoms, 18 k-points, bands at 6 k-points, spin-polarised): 41 s on 16 vCPUs (AMD EPYC)."]}}